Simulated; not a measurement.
{"formula": "Nb2PS10", "space_group": "P2_12_12", "property": "point defect", "of": {"defect": "interstitial H"}, "method": {"name": "DD-RSH-CAM supercell at one k-point, with the atoms held where r²SCAN+rVV10 left them after a search in PBEsol, and corrected for its size", "program": "VASP 6.6.1, with our DFT code for the band gap and the permittivities, and pydefect 0.10.1 for the correction", "known_error": "Hydrogen's levels were 0.13 eV from measured ones on average in eight semiconductors."}, "notes": ["Charges from +1 to −1 were calculated, in a supercell of 104 atoms whose images lie 14.4 Å apart. There, at one mean-value k-point, away from Γ, VASP relaxed 14 defect structures with PBEsol, and then, with r²SCAN+rVV10, the best at each charge that the defect held. A relaxation stops, often at its first step in the second functional, once it is predicted to gain under 4 meV more in the first or 8 meV in the second, and that gain is counted. One that runs out of steps may have up to 50 meV left. The size correction (after Kumagai and Oba) uses a static permittivity of 4.8 to 7.5 by axis.", "VASP then ran DD-RSH-CAM on three of the defect's structures and on the perfect cell, with the atoms held. Those are the states that were stable in r²SCAN or might become so, and the hybrid hasn't tested any other charge. The valence-band top is the perfect cell's highest level, moved by r²SCAN's step from its k-point to the true top, and the gap of 3.0 eV is DD-RSH-CAM's by our DFT code. DD-RSH-CAM's share of exact exchange falls from 100% at short range to 19% at long range, which is the inverse of the crystal's electronic permittivity, and is half way between at 0.4 Å. Where a band edge is made of d levels whose shell isn't full, DD-RSH-CAM's gap can be far too wide: by 1 to 3 eV in the monoxides from MnO to NiO (Liu et al., 2020, J. Phys.: Condens. Matter 32, 015502). In our tests it is 0.7 eV too wide in TiO₂, whose shell is empty, and in LiCoO₂, whose cobalt has no moment, it is 6.5 eV where HSE06 gives 4.2.", "Only its likeliest places were calculated, so a lower one may have been missed. Only the nearest neighbours are listed, so longer bonds may be left out.", "The remaining notes are on the crystal's structure and ground state.", "The gap in r²SCAN+rVV10 is typically 20 to 30% too narrow, by our tests."], "caution": "Some of these results are doubtful; see the notes after them.", "structure": {"cell": {"a": 12.991, "b": 13.84, "c": 7.195}, "sites": [["Nb", "4c", 0.0827, 0.2457, 0.4394], ["Nb", "4c", 0.2093, 0.748, 0.4314], ["P", "4c", 0.0571, 0.6539, 0.1226], ["S", "4c", 0.0601, 0.6187, 0.3997], ["S", "4c", 0.0663, 0.8128, 0.6464], ["S", "4c", 0.0655, 0.8765, 0.3901], ["S", "4c", 0.0716, 0.5327, 0.9455], ["S", "4c", 0.0736, 0.2718, 0.0804], ["S", "4c", 0.1508, 0.357, 0.6815], ["S", "4c", 0.1704, 0.1074, 0.596], ["S", "4c", 0.1902, 0.7238, 0.0713], ["S", "4c", 0.2001, 0.3869, 0.4196], ["S", "4c", 0.2211, 0.1325, 0.3328]], "relaxed_in": "r²SCAN+rVV10", "starting_structure": "a measured one from the Crystallography Open Database"}, "values": {"host_band_gap_eV": 3.01, "stable_charges": null, "transition_levels": [{"charges": "+1/-1", "above_valence_band_eV": null, "below_conduction_band_eV": null}]}, "ground_state": {"method": "r²SCAN+rVV10", "program": "our DFT code", "energy_above_hull_meV_per_atom": 0, "magnetic_order": "none"}, "notes_on_the_results": {"notes": ["As the Fermi level rises through the gap, the defect's charge seems to go from +1 to −1. (+1/−1) isn't settled: at a charge of 0, no state was found that holds its hole, but with a calculated band mass of 2.2 free-electron masses that would be bound too tightly for a hydrogen-like model. Whatever that state's energy, the charges +1 and −1 cross 0.81 eV above the valence-band top and 2.19 eV below the conduction-band bottom, so the acceptor level is at least that deep. The charge of +1 may not be stable at all, since the state at a charge of 0 may lie lower.", "Counting from the valence-band top, the study from r²SCAN+rVV10's energies, in HSE06's gap of 2.4 eV, has (+1/−1) unsettled at 0.37 eV.", "At a charge of +1, it has 1 S at 1.36 Å. At a charge of −1, it has 2 S at 1.58 to 1.65 Å.", "These further numbers aren't settled. By DD-RSH-CAM's own states, at +1, 0 and −1, (0/−1) lies 0.02 eV inside the valence band."]}, "run_times": {"this_property": ["Our DFT code, r²SCAN DFPT permittivity and Born charges with their ground state (52 atoms, 16 k-points, further k-points of its own for the field's response): 6 s on one H100 GPU.", "Our DFT code, RPA@r²SCAN dielectric matrix at one q-point with its ground state (52 atoms, 2 k-points, 5,396 empty bands, 100 eV screening cutoff): 49 min on 16 vCPUs (AMD EPYC).", "Our DFT code, DD-RSH-CAM single point (52 atoms, 4 k-points): 4.2 min on 32 vCPUs (AMD EPYC).", "Our DFT code, DD-RSH-CAM's screened stand-in single point with band energies (52 atoms, 4 k-points, bands at 3 k-points): 9.2 min on 32 vCPUs (AMD EPYC).", "Our DFT code, r²SCAN single point (52 atoms, 8 k-points): 29 s on 4 vCPUs (Intel Xeon 6975P-C).", "Our DFT code, r²SCAN single point (52 atoms, 32 k-points): 21 s on 16 vCPUs (AMD EPYC).", "Our DFT code, r²SCAN single point with band energies, 2 runs (52 atoms, 8 k-points): 4 s (bands at 36 k-points) and 5 s (bands at 52 k-points) on one H100 GPU.", "Our DFT code, r²SCAN single point with band energies, 4 runs (52 atoms): from 34 s (16 k-points, bands at 4 k-points) to 1.9 min (8 k-points, bands at 8 k-points) on 4 vCPUs, summing to 4.8 min.", "Our DFT code, HSE06 single point with band energies (52 atoms, 4 k-points, bands at 3 k-points): 6.0 min on 32 vCPUs (AMD EPYC).", "Our DFT code, r²SCAN DFPT Γ-point phonons, permittivity and Born charges with their ground state (52 atoms, 16 k-points, further k-points of its own for the field's response): 8.5 min on 16 vCPUs (AMD EPYC).", "pydefect, finite-size charge corrections, 16 runs: 2 to 3 s each on 4 vCPUs (AMD EPYC), summing to 36 s.", "Its runs, timed or not, include those on the perfect crystal, and the semilocal search for the defect's structures."]}}